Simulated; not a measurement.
{"formula": "La6ZnGa", "space_group": "I4/mmm", "property": "plasma frequency and Fermi velocity", "method": {"name": "r²SCAN", "program": "The DFT code and BoltzTraP2 26.3.1", "known_error": "In our tests on 28 metals, its plasma frequencies missed the measured ones by 13% in the median and were mostly too high, most of all in the magnets Fe and FeSn, at 1.7 and 2.6 times the measured."}, "notes": ["BoltzTraP2 interpolated the bands from 1881 irreducible k-points. The sums over the Fermi surface are at 300 K, without spin–orbit coupling. The plasma frequency is Drude's, unscreened. All electrons are taken to have one mean free path λ, which isn't calculated. Correlations that make electrons heavier are left out.", "These are the figures of the magnetic order that is given, and can change much with that order.", "The remaining notes are on the crystal's structure and ground state.", "r²SCAN can give a metal moments that are too large, or that the real one lacks, and can choose the wrong order."], "structure": {"cell": {"a": 5.456, "c": 17.526}, "sites": [["La", "4e", 0, 0, 0.2513], ["La", "8g", 0, 0.5, 0.0998], ["Zn", "2a", 0, 0, 0], ["Ga", "2b", 0, 0, 0.5]], "relaxed_in": "r²SCAN", "starting_structure": "a calculated one from the Alexandria database"}, "values": {"plasma_frequency_eV": 2.85, "rms_fermi_velocity_1e5_m_per_s": 3.81, "resistivity_times_mean_free_path_1e-16_ohm_m2": 24.9, "lowest_plasma_frequency_eV": 1.43, "highest_plasma_frequency_eV": 3.33, "resistivity_times_mean_free_path_along_best_axis_1e-16_ohm_m2": 18.6, "resistivity_times_mean_free_path_along_worst_axis_1e-16_ohm_m2": 74.9}, "ground_state": {"method": "r²SCAN", "program": "dft", "energy_above_hull_meV_per_atom": 11, "magnetic_order": "antiferromagnetic"}, "notes_on_the_results": {"notes": ["The plasma frequency is 3.33 eV in the ab plane and 1.43 along c, with a root mean square of 2.85. On their own k-mesh, these sums have 0.69 states per eV and atom at the Fermi level.", "The resistivity times λ is 18.6 × 10⁻¹⁶ Ω m² in the ab plane and 74.9 along c, with a harmonic mean of 24.9."]}, "run_times": {"this_property": ["r²SCAN single point with band energies, 14 runs (16 atoms, 243 k-points, spin-polarised): from 45 s (bands at 26 k-points) to 2.9 min (bands at 627 k-points) on 16 vCPUs (AMD EPYC), summing to 27 min.", "BoltzTraP2, band interpolation and Boltzmann transport, 6 runs (16 atoms): from 5 s (30 bands, 26 irreducible k-points) to 50 s (32 bands, 1,881 irreducible k-points) on 4 vCPUs (AMD EPYC), summing to 86 s.", "Together these used 7.2 vCPU-hours."]}}